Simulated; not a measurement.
{"property": "XPS core-level shifts at a defect", "host": "tetragonal SrTiO₃", "formula": "SrTiO3", "space_group": "I4/mcm", "defect": "Os on a site of Ti", "symbol": "Os_Ti(+4)", "charge": 4, "series": ["Core-level shifts of the host's atoms around a guest on a site of Ti in tetragonal SrTiO₃"], "method": "Every value is calculated by DFT, and not measured, in the plane-wave PAW program VASP 6.6.1. The cell has 130 sites, on a lattice from r²SCAN in our DFT code, with one mean-value k-point, a cutoff of 410 eV and the PAW files O, Os_pv, Sr_sv and Ti_sv. The start is the lowest state of this charge in an earlier search of many sites, shapes and spins, in r²SCAN and HSE06. Its relaxation is in the meta-GGA r²SCAN, as a closed shell. That state's bonds, charges and core levels are used to choose at most three atoms, within 5.5 Å of the defect. On that structure, r²SCAN, the screened hybrid HSE06 and the GGA PBEsol give each one's binding energy as the difference of two total energies (ΔSCF), without and with a whole core hole. Its electron leaves the cell, the valence electrons relax, and the atoms and the other core electrons are held. The hole has no spin, and there is no spin–orbit coupling. Such an energy holds a constant of the PAW file, so only its shift is given, from a reference in the same supercell. Our own code aligns each cell with the perfect one by its far atoms' core levels, and takes out the potential of a charged defect's images, as Kumagai and Oba's point charges (Phys. Rev. B 89, 195205) in the crystal's calculated static permittivity. Bader charges are from critic2, with the smooth valence density summed in the whole density's basins, so they can differ from all-electron ones. The warm-ups start from neutral atoms' density, which in a charged cell draws a harmless warning from VASP's mixer (BRMIX).", "definitions": "A positive shift is to a higher binding energy. It's that between two peaks of one sample, with one Fermi level, in the limit of few defects. A defect that moves the Fermi level also moves all the peaks together, which isn't counted. A charged defect's own potential is counted, with no screening by free carriers or by a nearby defect of the other sign. The initial-state part is from the Kohn–Sham core level in the ground state, and the screening part is the rest, which is negative where the electrons screen the hole better than at the reference. The final state is the one that an SCF with a closed shell reached, and there are no satellites, widths or intensities. Few atoms lie beside a dilute defect, so a shift doesn't show that its peak could be seen. A small v is a vacancy.", "lab_check": "This method missed its lab check, whose mark was a mean miss of 25%. On 36 shifts of a host's atom with one or two known bonds changed, r²SCAN's mean miss was 0.63 eV, or 56% of the measured shifts' mean size (59% in HSE06 and 52% in PBEsol). Of the 34 that were measured at 0.3 eV or more, it gave 33 the right sign and 1 almost no shift, but it gave the smaller shift of Si–H in silicon the wrong sign. All are lines of O, C, Si, Ge or As, so no metal's line was checked, and none was measured at a lone defect in a bulk crystal. They are of the same bond at a surface, at an interface or in a film, where its strain, screening and charge differ. Our shift was too large in 13 of the 14 where our defect was charged (mostly O–H), and too small in 15 of the 22 where it was neutral. On 6 shifts between two forms of a guest, mostly in heavily doped or implanted samples, r²SCAN's mean miss was 2.55 eV (89%), with every sign right. Most of that miss is from two shifts in SiO₂ between forms of opposite charge, which it made about 2.5 times too large.", "known_error": "In our tests in r²SCAN, a cell about twice as large moved 35 shifts at 16 charged defects by a mean 0.02 eV (1.5% of their mean size) and at most 0.08, and 12 shifts at 6 neutral ones by a mean 0.04 eV (6%) and at most 0.15, at a deep defect in silicon. A cutoff of 600 eV with harder PAW files for the light elements moved 20 shifts by a mean 0.01 eV (0.7%). Like atoms' core levels in the perfect cells differ by up to 0.04 eV, and mostly by under 0.01, so a shift of under 0.1 eV means little. Searching 47 defects again, with three times the random moves, found a state that was over 0.1 eV lower at 5 of their 154 stable charges (3%), all in oxides.", "notes": ["Os's own line isn't given, as this defect is the reference for Os's other forms in this crystal."], "lines": [{"line": "O 1s", "atom": "O4", "which": "the O whose bonds the defect changes most, or one of several such, which is on or near a site of its own, 1.9 Å from the nearest part of the defect", "neighbours_in_r²SCAN": "1 Os at 1.86 Å, 1 Ti at 2.19 Å and 4 Sr at 2.78 to 2.92 Å", "Bader_charge_in_r²SCAN_e": -1.05, "against": "the line of O on the same kind of site in the perfect crystal", "no_value": {"r²SCAN": "With the core hole, the far atoms feel about half of the usual charge or less, by a rough test of ours. So unless a filled defect level is only polarised, the valence band may have given the defect much of an electron, leaving a hole spread over the cell, whose energy this cell can't give."}}, {"line": "Ti 2p", "atom": "Ti19", "which": "of the Ti at and around the defect, the one with the largest initial-state shift, which is on or near a site of its own, 5.5 Å from the nearest part of the defect", "neighbours_in_r²SCAN": "6 O at 1.92 to 2.01 Å", "Bader_charge_in_r²SCAN_e": 2.31, "against": "the line of Ti in the perfect crystal", "shift_eV": {"r²SCAN": 0.13, "HSE06": 0.13, "PBEsol": 0.12}, "agreement_between_methods": "The three methods agree on the sign. They span 0.01 eV, or 8% of their mean size.", "parts_in_r²SCAN_eV": {"initial_state": 0.1, "screening": 0.03}, "alignment_and_images_included_in_r²SCAN_eV": 0.05, "reference_sites_in_r²SCAN": [{"neighbours": "6 O at 1.96 Å", "Bader_charge_e": 2.29}]}], "structure_in_r²SCAN": {"shape": "One Os lies on a 6-fold site of Ti, with 6 O at 1.86 Å.", "largest_force_eV_per_Å": 0.03, "nearest_and_most_shifted_atoms": {"columns": "atom, x, y and z (Å from the defect's middle), Bader charge (e), and initial-state shift (eV; O 1s, Sr 3d and Ti 2p) from its own site in the perfect crystal, or for one of the defect's own atoms from its reference", "rows": ["Os1 0.000 0.000 0.000 +2.76 –", "O2 -1.246 -1.375 0.051 -1.05 +1.85", "O3 1.244 1.378 -0.045 -1.05 +1.84", "O4 -0.071 0.000 -1.856 -1.05 +1.84", "O5 1.378 -1.244 -0.050 -1.05 +1.85", "O6 -1.378 1.247 0.054 -1.06 +1.84", "O7 0.072 0.003 1.860 -1.06 +1.80", "Sr8 0.000 2.850 2.004 +1.64 +0.02", "Sr9 -2.846 -0.014 2.018 +1.64 +0.03", "Sr10 2.847 -0.012 2.020 +1.64 +0.03", "Sr11 0.001 -2.855 -2.017 +1.64 +0.02", "Sr12 0.000 -2.855 2.018 +1.64 +0.02", "Sr13 -2.843 0.002 -2.035 +1.64 +0.03", "Sr14 2.846 0.007 -2.032 +1.64 +0.03", "Sr15 0.001 2.846 -2.033 +1.64 +0.02", "Ti16 -2.840 2.839 -0.037 +2.29 -0.04", "O17 -4.043 -1.309 -0.015 -1.28 +0.18", "O18 4.044 1.311 0.029 -1.28 +0.18", "Ti19 2.758 -2.772 -3.856 +2.31 +0.10"]}, "primitive_cell_Å": ["-5.5178 0.0000 0.0000", "0.0000 -5.5178 0.0000", "2.7589 2.7589 3.9129"], "supercell_matrix": [[-2, 1, 0], [-1, -1, 1], [2, 1, 3]], "nearest_image_Å": 12.3}, "run_times": ["r²SCAN relaxation in VASP, with core levels and a triplet's single point (130 atoms): 2,804 s on 16 vCPUs (Intel Xeon).", "r²SCAN relaxation of the perfect cell in VASP, with core levels and Bader charges (130 atoms): 259 s on 16 vCPUs (AMD EPYC).", "r²SCAN single point in VASP, and its Bader charges in critic2, 2 runs (130 atoms): 282 to 336 s each on 16 vCPUs (AMD EPYC).", "r²SCAN single points without a core hole and with each, in VASP, from a semilocal warm-up, 3 runs (130 atoms): 551 to 1,581 s each on 16 vCPUs (AMD EPYC).", "HSE06 single point without a core hole, in VASP, from a semilocal warm-up, 2 runs (130 atoms): 1,361 to 1,473 s each on 16 vCPUs (AMD EPYC).", "HSE06 single point with a core hole, in VASP, from a semilocal warm-up, 2 runs (130 atoms): 1,790 to 2,215 s each on 16 vCPUs (AMD EPYC).", "PBEsol single points without a core hole and with each, in VASP, from a semilocal warm-up, 2 runs (130 atoms): 424 to 499 s each on 16 vCPUs (AMD EPYC).", "PBEsol single point without a core hole, in VASP, from a semilocal warm-up (130 atoms): 203 s on 16 vCPUs (AMD EPYC)."]}